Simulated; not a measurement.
{"formula": "MgCdSn2As4", "space_group": "I-4", "property": "surface energy and band edges", "of": {"face": "(1 0 1)", "terminations": ["As, with Sn at 0.67 Å, As at 1.38 Å and Sn at 2.03 Å beneath it as cut", "Cd, with As at 0.69 Å and Mg at 1.36 Å beneath it as cut"]}, "method": {"name": "r²SCAN+rVV10 on a slab", "program": "dft"}, "notes": ["The cut breaks 4.9 Cd–As (2.65 Å), 2.5 Mg–As (2.61 Å) and 2.5 Sn–As (2.61 Å) bonds per nm², for the two new faces together.", "The slab's two sides differ, so its energy and stress are their means, and any pair of numbers is in the order of the terminations.", "The slab is bare and stoichiometric. A learned potential (PET-OMat) chose its cut.", "The values leave out spin–orbit coupling."], "caution": "Some of these results are doubtful; see the notes after them.", "structure": {"cell": {"a": 6.094, "c": 11.909}, "sites": [["Mg", "2a", 0, 0, 0], ["Cd", "2c", 0, 0.5, 0.25], ["Sn", "2b", 0, 0, 0.5], ["Sn", "2d", 0, 0.5, 0.75], ["As", "8g", 0.2469, 0.2521, 0.8765]], "relaxed_in": "r²SCAN+rVV10", "starting_structure": "a calculated one from the Open Quantum Materials Database", "slab": {"atoms": 32, "thickness_A": 21.7, "surface_cell": {"a": 6.09, "b": 7.35, "gamma": 114.5}}}, "values": {"mean_surface_energy_J_per_m2": null, "ionisation_energy_eV": null, "electron_affinity_eV": null}, "ground_state": {"method": "r²SCAN+rVV10", "program": "dft", "energy_above_hull_meV_per_atom": 0, "magnetic_order": "none"}, "notes_on_the_results": {"notes": ["As cut, the slab has an electric field inside, from a polar cut or from charge that passes between its sides, and it wasn't relaxed. Another termination of this face needn't have one. Such a field tilts a slab's levels, and makes its energy depend on its thickness. So its figures are unreliable, and none is given as a value.", "The remaining notes are on the crystal's structure and ground state.", "At its size, the gap in r²SCAN+rVV10 is typically 20 to 40% too narrow, by our tests, and can be under half the real one."], "on_the_method": {"known_error": "None applies, since it gives no value."}}, "run_times": {"this_property": ["The learned potential PET-OMat, first guess at the structure, which DFT may not use (8 atoms): 8 s on 4 vCPUs (AMD EPYC).", "The learned potential PET-OMat, screening and relaxations of candidate slabs, 4 runs (at most 128 atoms): from 20 s (1 face) to 3.0 min (14 faces) on 16 vCPUs, summing to 5.7 min.", "r²SCAN+rVV10 single point, 24 runs: from 17 s (24 atoms, 9 k-points, cell with vacuum) to 4.4 min (64 atoms, 40 k-points, cell with vacuum) on 16 vCPUs (AMD EPYC), summing to 32 min.", "r²SCAN+rVV10 single point, 2 runs (8 atoms): 21 s (128 k-points) and 27 s (140 k-points) on 4 vCPUs (AMD EPYC).", "r²SCAN+rVV10 relaxation in a fixed cell, 7 runs (cell with vacuum): from 35 s (24 atoms, 9 k-points, 5 steps) to 5.1 min (64 atoms, 20 k-points, 6 steps) on 16 vCPUs (AMD EPYC), summing to 16 min.", "r²SCAN+rVV10 single point with band energies, 2 runs (cell with vacuum): 82 s (40 atoms, 16 k-points, bands at 20 k-points) and 4.0 min (64 atoms, 15 k-points, bands at 17 k-points) on 16 vCPUs (AMD EPYC).", "r²SCAN+rVV10 single point with band energies, 2 runs (8 atoms, bands at 1 k-point): 8 s (75 k-points) and 10 s (5×5×5 k-mesh) on 4 vCPUs (AMD EPYC).", "HSE06 single point (8 atoms, 75 k-points): 18 s on 16 vCPUs (AMD EPYC).", "HSE06 single point (24 atoms, 9 k-points, cell with vacuum): 9.7 min on 16 vCPUs (AMD EPYC).", "HSE06 single point, 2 runs (48 atoms, 6 k-points, cell with vacuum): 33 to 36 min each on 32 vCPUs (AMD EPYC).", "Together these used 55 vCPU-hours.", "These runs were for 5 cuts of its faces together."]}}